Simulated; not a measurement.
{"formula": "SrVO3", "space_group": "P2_1/m", "property": "lattice thermal conductivity", "of": {"temperature_K": 600}, "method": {"name": "the phonons' Boltzmann equation with three-phonon, four-phonon and isotope scattering but none by spins, and wave-like tunnelling between branches, on forces from r²SCAN+U", "program": "The DFT code, phono3py 4.13 and FourPhonon 1.3, with our own scripts for the force constants", "known_error": "In our test of r²SCAN near 300 K on 7 crystals with such strongly damped phonons, it was typically a factor of 1.4 from the measured value, and mostly too low. None of those was a metal or a magnet, or held hydrogen."}, "notes": ["The crystal is taken as perfectly ordered, and any mixing of its elements on one kind of site, as in a solid solution, would usually lower the conductivity, and greatly if their masses differ widely.", "The conductivity is a mean over directions, for the perfect lattice as it is at 0 K, whether or not that survives to this temperature.", "The force constants were fitted to the forces in 142 randomly displaced supercells, with Born charges found by perturbation theory with PBEsol+U, on the crystal as relaxed in that, with a U of 2.4 eV on V.", "The forces are those of the ferromagnetic state that was calculated, at 0 K. Heat that the spins carry is left out, and so is their scattering of phonons. That scattering would lower the lattice's part, above all where the spins are disordered. In our test at 300 K, MnF₂, MnO and MnTe, and NiO and Fe₂O₃ with a U, came out at 0.7 to 1.4 times their measured conductivities, but Cr₂O₃ at 3.4 times.", "The strongest bonds set the cubic forces' share, which says little of a loosely held atom.", "The carriers' medians are weighted by the heat that each mode carries, and that of the free path needn't be the product of the other two. These medians follow whichever modes still carry the heat, so more scattering can raise them.", "Branches are counted from the lowest at each wavevector.", "The phonons' mesh has 1,053 wavevectors, and a listed mode's share of the heat is that of all its equivalent wavevectors together. The modes nearest Γ also stand for the longer waves that the mesh misses, so their shares, and those of the lowest frequencies, depend on the mesh. The four-phonon rates are sampled at random, so the lifetime and share of a mode that is scattered mostly that way can be far off.", "Tunnelling between branches is in the conductivity, and is left out of the shares of the heat and of the medians.", "The grains' walls are taken to scatter every phonon. The values by axis within one grain have the bulk crystal's tunnelling.", "The heat capacity and the diffusivity too are the vibrations' alone.", "Wavevectors q are in the reciprocal axes of the conventional cell.", "The remaining notes are on the crystal's structure and ground state.", "r²SCAN+U can choose the wrong magnetic order, or give one to a crystal that really has none.", "A U can give moments to a compound with one d electron that really has none, as it does the metal SrVO₃, and VO₂, whose ions really pair."], "caution": "Some of these results are doubtful; see the notes after them.", "structure": {"cell": {"a": 5.842, "b": 4.006, "c": 6.907, "beta": 110.38}, "sites": [["Sr", "2e", 0.0145, 0.25, 0.2623], ["V", "2e", 0.4976, 0.25, 0.8392], ["O", "2e", 0.2082, 0.25, 0.6437], ["O", "2e", 0.5169, 0.25, 0.1178], ["O", "2e", 0.7943, 0.25, 0.8355]], "relaxed_in": "r²SCAN+U (U = 1 eV on V)", "starting_structure": "a calculated one from the Open Quantum Materials Database"}, "values": {"conductivity_W_per_m_K": 2.5, "conductivity_by_axis_W_per_m_K": {"a": 2.3, "b": 3.4, "c": 1.7}, "principal_conductivities_W_per_m_K": [1.7, 2.4, 3.4], "isotopically_pure_conductivity_W_per_m_K": 2.5, "conductivity_in_100_nm_grains_W_per_m_K": 2.0, "conductivity_by_axis_within_one_100_nm_grain_W_per_m_K": {"a": 1.9, "b": 2.9, "c": 1.2}, "frequency_below_which_heat_is_carried_in_100_nm_grains_cm-1": {"50%": 76, "90%": 512}, "percent_of_heat_by_the_lowest_three_branches_in_100_nm_grains": 62, "lattice_thermal_diffusivity_mm2_per_s": 0.99, "isochoric_heat_capacity_MJ_per_m3_K": 2.54, "heat_carriers": {"median_free_path_nm": 12, "median_speed_km_per_s": 3.0, "median_lifetime_ps": 3.4, "percent_of_heat_capacity_that_carries_half_the_heat": 0.79}, "frequency_below_which_heat_is_carried_cm-1": {"50%": 63, "90%": 428}, "percent_of_heat_by_frequency_cm-1": {"0 to 100": 69, "100 to 200": 12, "200 to 300": 4, "300 to 400": 4, "400 to 500": 3, "500 to 600": 1, "600 to 700": 1, "700 to 800": 4, "over 800": 1}, "percent_of_heat_by_branch": {"1": 24, "2": 27, "3": 20, "4": 2, "5": 3, "6": 1, "7 to 30": 24}, "modes_that_carry_the_most_heat": [{"branch": 2, "at": "q = (0, 0, 1/9)", "equivalent_wavevectors": 2, "frequency_cm-1": 16, "speed_km_per_s": 2.8, "lifetime_ps": 150, "percent_of_heat": 4.8}, {"branch": 1, "at": "q = (0, 1/13, 0)", "equivalent_wavevectors": 2, "frequency_cm-1": 19, "speed_km_per_s": 3.1, "lifetime_ps": 71, "percent_of_heat": 3.4}, {"branch": 1, "at": "q = (0, 0, 1/9)", "equivalent_wavevectors": 2, "frequency_cm-1": 14, "speed_km_per_s": 2.4, "lifetime_ps": 130, "percent_of_heat": 2.9}, {"branch": 3, "at": "q = (0, 1/13, 1/9)", "equivalent_wavevectors": 4, "frequency_cm-1": 52, "speed_km_per_s": 6.1, "lifetime_ps": 7.7, "percent_of_heat": 2.3}, {"branch": 3, "at": "q = (1/9, 0, 0)", "equivalent_wavevectors": 2, "frequency_cm-1": 41, "speed_km_per_s": 5.9, "lifetime_ps": 13, "percent_of_heat": 2.2}, {"branch": 3, "at": "q = (0, 1/13, 0)", "equivalent_wavevectors": 2, "frequency_cm-1": 45, "speed_km_per_s": 6.7, "lifetime_ps": 9.6, "percent_of_heat": 2.1}, {"branch": 3, "at": "q = (1/9, 1/13, 0)", "equivalent_wavevectors": 4, "frequency_cm-1": 63, "speed_km_per_s": 6.6, "lifetime_ps": 4.6, "percent_of_heat": 1.6}, {"branch": 3, "at": "q = (1/9, 0, −1/9)", "equivalent_wavevectors": 2, "frequency_cm-1": 36, "speed_km_per_s": 5.1, "lifetime_ps": 12, "percent_of_heat": 1.5}], "heat_capacity_weighted_anharmonic_linewidth_percent_of_frequency": 6.7, "cubic_forces_at_classical_thermal_displacements_percent_of_harmonic": 23, "four_phonon_percent_of_heat_carrying_phonons_scattering": 16, "tunnelling_percent_of_conductivity": 19}, "ground_state": {"method": "r²SCAN+U", "program": "dft", "energy_above_hull_meV_per_atom": 24, "magnetic_order": "ferromagnetic", "kind_of_order_is_decided_in_this_method": false}, "notes_on_the_results": {"notes": ["The direction of the lowest principal value lies along c.", "The conductivity would be 17% higher without four-phonon scattering, and unchanged in the relaxation-time approximation.", "Our own correction for the longest sound waves, which phono3py's mesh samples poorly, gives 11% of the conductivity.", "Tunnelling isn't calculated again for the mean values without four-phonon scattering, with one isotope of each element and in grains, but is held at 0.47 W/(m K).", "By the fitted force constants, the lowest optical mode at Γ is 100 cm⁻¹, moving the atoms mostly along a, with 83% of its kinetic energy on Sr; and the lowest mode of the waves that double the cell, at q = (0, 0, 1/2), is 43 cm⁻¹, moving the atoms mostly along a, with 44% of its kinetic energy on Sr, 31% on V and 25% on O.", "At 600 K its phonons are strongly damped. Heat then also shifts their frequencies, which is left out, and can change the value by a third or more.", "A separate calculation of its harmonic spectrum, by frozen waves, found no imaginary mode at its own wavevectors.", "The remaining notes are on the crystal's structure and ground state.", "The crystal lies 24 meV per atom above another structure of this formula, one built by analogy with a form of CaVO₃, in space group Cmmm.", "Another structure of this formula, a measured one (COD 1512117) in space group Pm-3m, lies 12 meV per atom below the crystal.", "The magnetic order is undecided, since the lowest states are too close to rank with confidence.", "The gap depends on the order: in r²SCAN+U and on the same k-points, another state, with opposed spins and no net moment, has a gap that is 0.08 eV wider."]}, "run_times": {"this_property": ["Drawing of randomly displaced supercells: 1 s on 4 vCPUs (AMD EPYC).", "r²SCAN+U single point, 146 runs (spin-polarised): from 10 s (30 atoms, 12 k-points) to 77 s (50 atoms, 32 k-points) on 16 vCPUs (AMD EPYC), summing to 70 min.", "PBEsol+U single point, 5 runs (10 atoms, spin-polarised): from 6 s (36 k-points, light settings) to 20 s (240 k-points) on 4 vCPUs (AMD EPYC), summing to 53 s.", "PBEsol+U search for the lowest filling of the orbitals, 2 runs (10 atoms, spin-polarised, light settings): 5 s (16 k-points) and 8 s (18 k-points) on 4 vCPUs (AMD EPYC).", "PBEsol+U relaxation (10 atoms, 72 k-points, spin-polarised, 7 steps): 20 s on 4 vCPUs (AMD EPYC).", "PBEsol+U single point with band energies (10 atoms, 240 k-points, bands at 130 k-points, spin-polarised): 13 s on 16 vCPUs (AMD EPYC).", "PBEsol+U single point with band energies (10 atoms, 240 k-points, bands at 15 k-points, spin-polarised): 18 s on 4 vCPUs (AMD EPYC).", "PBEsol+U DFPT permittivity and Born charges with their ground state (10 atoms, 168 k-points, 448-point k-mesh for the field's response in a reduced basis, 840-point k-mesh for the sum of the electric susceptibility, spin-polarised): 3.0 min on 16 vCPUs (AMD EPYC).", "phono3py and FourPhonon, phonon Boltzmann transport with three-phonon scattering and randomly sampled four-phonon processes, after a fit of force constants to given forces (10 atoms, 1,053 three-phonon q-points): 5.1 min on 16 vCPUs (AMD EPYC).", "Together these used 21 vCPU-hours."]}}